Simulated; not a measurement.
{"formula": "Cs2Ac2ZrSe6", "space_group": "C2/m", "property": "orbital make-up of the electronic states", "method": {"name": "r²SCAN+rVV10, with Löwdin's projections of the states", "program": "our DFT code", "known_error": "In our tests on 61 crystals, our DFT code and VASP agreed within 0.05 eV on a centre and 1 point on a share nine times in ten, but another choice of orbitals often changes a share by 10 to 60% of itself, and typically moves a centre by 0.1 eV, or by 0.3 for an early metal's d and 0.7 for a metal's p."}, "notes": ["Our DFT code projects the states on free atoms' orbitals, made orthogonal by Löwdin's method, and our own script averages over energy, so counts and shares are approximate.", "A shell's centre is the mean energy of the middle 80% of its filled states, over all its element's atoms, and its marks are the means around their 10% and 90% points. Its count includes its share of the bonds, so a formally empty shell has one too.", "Energies are from the valence-band top, and states are counted down to −12 eV, or −17 for Cs 5p, Ac 6d, Zr 4d and Se 4p. A shell may have gaps between its marks, so its centre is a mean and needn't be a level. Weight in a distant band can pull a mark far out, and the centre too.", "The shares of the highest filled and the lowest empty state are means over any states that are degenerate with them. Those within 0.3 eV can differ, since a flatter band nearby can outweigh that state.", "The rest of the states lies in shells that aren't named, such as most elements' outer s, or in no orbital, as between the atoms. Most metals' empty p shells aren't projected on, so their neighbours' counts and shares take in part of that weight.", "The empty d shell of Cs isn't projected on, so the other atoms' shares take in part of that weight.", "The d shell of Ac is wide enough to take in part of the neighbours' states, so its weight in the filled states can be too high.", "The f shell of Ac is empty in the free atom, so its count is mixed in from other states, and its weight in the filled states depends much on the projection.", "These states are calculated without spin–orbit coupling, which would split Cs 5p and Se 4p.", "The remaining notes are on the crystal's structure and ground state.", "The gap in r²SCAN+rVV10 is typically 20 to 30% too narrow, by our tests.", "With spin–orbit coupling a gap in r²SCAN+rVV10 is usually too narrow, so it needn't be nearer the real one than the gap without."], "structure": {"cell": {"a": 7.598, "b": 12.943, "c": 8.81, "beta": 107.26}, "sites": [["Cs", "4g", 0, 0.174, 0], ["Ac", "4h", 0, 0.334, 0.5], ["Zr", "2c", 0, 0, 0.5], ["Se", "4i", 0.2288, 0, 0.3124], ["Se", "8j", 0.2149, 0.149, 0.6884]], "relaxed_in": "r²SCAN+rVV10", "starting_structure": "a calculated one from the Alexandria database"}, "values": {"filled_shells": {"Cs 5p": {"electrons_per_atom": 6.0, "centre_eV": -7.9, "lower_mark_eV": -8.2, "upper_mark_eV": -7.7}, "Ac 6d": {"electrons_per_atom": 1.8, "centre_eV": null, "lower_mark_eV": null, "upper_mark_eV": -0.7}, "Ac 5f": {"electrons_per_atom": 0.5, "centre_eV": -2.18, "lower_mark_eV": -11.0, "upper_mark_eV": -0.2}, "Zr 4d": {"electrons_per_atom": 2.5, "centre_eV": null, "lower_mark_eV": null, "upper_mark_eV": -1.3}, "Se 4p": {"electrons_per_atom": 4.7, "centre_eV": -1.25, "lower_mark_eV": -2.4, "upper_mark_eV": -0.2}}, "shares_within_0.3_eV_of_the_valence_band_top_percent": {"Se 4p": 89, "Ac 5f": 4, "Ac 6d": 3, "the rest": 4}, "shares_within_0.3_eV_of_the_conduction_band_bottom_percent": {"Zr 4d": 56, "Ac 6d": 20, "Se 4p": 12, "Ac 5f": 2, "the rest": 11}, "shares_of_the_highest_filled_state_percent": {"Se 4p": 90, "Ac 5f": 7, "Ac 6d": 1, "the rest": 2}, "shares_of_the_lowest_empty_state_percent": {"Zr 4d": 47, "Ac 6d": 28, "Se 4p": 10, "Ac 5f": 1, "the rest": 14}}, "ground_state": {"method": "r²SCAN+rVV10", "program": "our DFT code", "energy_above_hull_meV_per_atom": 68, "magnetic_order": "none"}, "notes_on_the_results": {"notes": ["Part of Ac 6d lies far down, among the s bands, which pull its lower mark down to −11.4 eV, and can pull its centre too, which comes out at −3.00 eV, so neither is given as a value.", "Part of Zr 4d lies far down, among the s bands, which pull its lower mark down to −7.3 eV, and can pull its centre too, which comes out at −2.05 eV, so neither is given as a value.", "The highest energy at which Cs 5p holds most of the states is −7.68 eV, and the next band begins 4.75 eV above that."]}, "run_times": {"this_property": ["Our DFT code, r²SCAN+rVV10 single point with density of states (11 atoms, 48 k-points, 567-point k-mesh for the density of states): 74 s on 16 vCPUs (Intel Xeon)."]}}